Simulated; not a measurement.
{"formula": "RuBi4Br2", "space_group": "C2/m", "property": "band gap under pressure", "method": {"name": "r²SCAN+rVV10, from cells of slightly less and more volume with the shape and atoms relaxed, at 0 K", "program": "dft", "known_error": "In our tests of r²SCAN on nine mostly stiff crystals without moments, the gap's dE/d ln V was on average 1.0 eV from the measured one and its dE/dP 7 meV per GPa, though a soft crystal's error per GPa can be many times that."}, "notes": ["Its molecules, chains or layers are only weakly bound to one another, so the modulus, and any slope per GPa, is rough.", "The remaining notes are on the crystal's structure and ground state.", "The ground state's two gaps alone don't show whether spin–orbit coupling has inverted the bands.", "Without spin–orbit coupling, the gap in r²SCAN+rVV10 of a compound of Pb, Bi or Po can be far wider than the real one, as it is in PbTe and Bi₂Te₃."], "caution": "Some of these results are doubtful; see the notes after them.", "values": {"gap_slope_with_pressure_meV_per_GPa": -160, "gap_slope_with_log_volume_eV": 2.89, "least_direct_gap_slope_with_log_volume_eV": 2.85, "hydrostatic_bulk_modulus_GPa": 18.1}, "structure": {"cell": {"a": 15.911, "b": 6.766, "c": 10.589, "beta": 129.49}, "sites": [["Ru", "4g", 0, 0.2092, 0], ["Bi", "4i", 0.0874, 0, 0.2843], ["Bi", "4i", 0.1723, 0, 0.0632], ["Bi", "4i", 0.3366, 0, 0.7788], ["Bi", "4i", 0.444, 0, 0.1377], ["Br", "4i", 0.1035, 0, 0.7274], ["Br", "4i", 0.3252, 0, 0.4288]], "relaxed_in": "r²SCAN+rVV10", "starting_structure": "a calculated one from the Materials Project"}, "ground_state": {"method": "r²SCAN+rVV10", "program": "dft", "energy_above_hull_meV_per_atom": 0, "band_gap_eV": 0.57, "band_gap_with_spin_orbit_eV": 0.62, "magnetic_order": "none"}, "notes_on_the_results": {"notes": ["With 2% less and more volume (steps of 0.02 in ln V), and the shape and atoms relaxed, the pressure changes by +0.40 and −0.32 GPa, which is a bulk modulus of 18.1 GPa. Each 1% of volume changes a by 0.47%, b by 0.18% and c by 0.58%, and the angles too.", "The r²SCAN+rVV10 gap changes by −55 meV when squeezed and by +61 meV when stretched, so dE/d ln V is 2.89 eV and dE/dP is −159.8 meV per GPa.", "The least direct gap changes by −54 meV when squeezed and by +60 meV when stretched, so its dE/d ln V is 2.85 eV and its dE/dP is −157.8 meV per GPa.", "Spin–orbit coupling may invert the bands, and these values, which leave it out, could then be far off."]}, "run_times": {"this_property": ["r²SCAN+rVV10 relaxation in a fixed cell, 9 runs (14 atoms, 96 k-points): from 11 s (1 step) to 42 s (6 steps) on 16 vCPUs (AMD EPYC), summing to 3.9 min.", "r²SCAN+rVV10 single point with band energies, 3 runs (14 atoms, 60 k-points, bands at 49 k-points): 15 to 17 s each on 16 vCPUs (AMD EPYC), summing to 47 s.", "Together these used 75 vCPU-minutes."]}}